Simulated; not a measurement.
{"material": "amorphous SiO₂/largely crystalline HfO₂ with an oxide layer of 75% C and 25% Lu", "family": "dipole layers between amorphous silica and largely crystalline hafnia", "design": {"dopant": "Lu", "codopant": "C", "share": 75}, "added_cations_1e14_per_cm2": {"C": 5.44, "Lu": 1.81}, "method": "Learned potentials made this structure. NEP89 quenched the two films, and PET-MAD relaxed them, and then, with every mass set to 25 u, melted the middle of the stack at 5000 K, held it at 3200 K for 4.5 ps, cooled it to 1400 K in 9 ps and then to 100 K, and relaxed it. r²SCAN at 500 eV (PAW, Γ point, dipole correction) then relaxed it for up to 12 steps, towards 0.12 eV/Å. Atoms tagged 0 stayed where the potentials put them, and those tagged 2 moved as one body. The undoped stacks' and crystalline oxides' values were calculated beforehand in the DFT code, with the same PAW files. A threshold shift is the vacuum step of a blank, which is the same stack with a layer of HfO₂, less this stack's. In trials with C alone, no chain of bonds joined the silica to the hafnia in 12 of 16 cells. The shift of such a cell is that of two separate faces with the oxide between them, and not of a bonded gate stack. About half of the carbon was free CO₂.", "check_against_measurements": "This method missed its check: for six elements, differences between mean shifts were 0.32 V off, where 0.25 was allowed and predicting no change gives 0.44. That supports a large change's direction, and not its size. The other quantities are unchecked. No measured shift was compared for C. No measured shift was compared for Lu.", "limits": "There is no silicon channel, gate metal or fixed charge, and the layer was put at the interface by hand. The potentials have no explicit long-range electrostatics. PET-MAD's energies favour large dipoles more than r²SCAN's do, so it probably exaggerates differences between layers. The slab's free faces can set its gap. The melt's height is fixed by an assumed volume for each oxide, which the added thickness mostly repeats.", "note": "This is one small glass. Its step scatters from glass to glass by 0.6 to 1.2 V, depending on the layer, so only the mean of many is a prediction. A state's shares are as the DFT code divides it among the atoms, and another division would give other shares.", "zero_of_the_shifts": "The blank only adds HfO₂ to HfO₂, which should shift nothing, yet its vacuum step lies 0.26 ± 0.05 V from that of the stack with no layer, for an unknown cause. So the zero of these shifts is unsure by about that much, and those from the blank were mostly more negative than the measured ones.", "threshold_shift_of_all_cells_V": {"mean": -0.466, "standard_error": 0.112, "cells": 119, "mean_from_the_stack_with_no_layer": -0.196}, "r2SCAN": {"vacuum_step_hafnia_less_silica_eV": -1.476, "slab_gap_eV": 4.171, "highest_filled_state_shares": {"Si": 0.0, "O": 0.94, "Hf": 0.02, "C": 0.04, "Lu": 0.0}, "lowest_empty_state_shares": {"Si": 0.0, "O": 0.4, "Hf": 0.59, "C": 0.0, "Lu": 0.0}, "threshold_shift_V": -0.606, "largest_force_left_eV_per_angstrom": 0.733, "dopants": {"C": {"effective_coordination_number": 2.37, "oxygen_bond_angstrom": 1.218, "share_of_its_oxygens_on_Si": 0.0, "share_of_its_oxygens_on_Hf": 0.47}, "Lu": {"effective_coordination_number": 5.06, "oxygen_bond_angstrom": 2.172, "share_of_its_oxygens_on_Si": 0.27, "share_of_its_oxygens_on_Hf": 0.64}}, "Si_O_Si_bridges": 46, "oxygens_on_one_Si": 4, "O_O_bonds": 0}, "structure_from_the_learned_potentials": {"cell_angstrom": [10.5, 10.5, 30.0], "elements": "Si Si Si O O Si O Si O O O O O Si O Si O Si O O O Si O O Si O O O O O Si Si Si O Si Si O Si O O O O Si O Si O O O O O Si Si O O O Si Si O O O Si O O Si O O O O O O O O Hf O O O Hf O O O O O O O O O O O Hf Hf O O O O Hf O Hf Hf Hf Hf Hf O O O O Hf O Hf O Hf Hf O O O O Hf O O Hf O Hf Hf Hf O O Hf Hf O Hf Hf O O O O Hf O O O O O O O O O O C O Lu O O O O O C C O O O O O C O O O C C Lu", "tags": "10000010011110101010001000001111110011000001101000111111111011110110100012221221221222211111122111212121121212221121112221122111221221211122122111111111111111111111111", "positions_angstrom": [[4.474, 6.318, 11.869], [4.351, 6.326, 8.824], [2.448, 8.462, 7.975], [2.838, 4.144, 6.135], [7.627, 9.33, 5.277], [5.653, 1.527, 7.725], [5.029, 0.914, 9.068], [7.677, 0.293, 5.972], [6.146, 0.677, 6.405], [9.745, 2.86, 12.462], [7.58, 7.783, 12.481], [3.939, 6.411, 10.361], [4.505, 7.705, 12.647], [7.079, 5.138, 6.078], [8.174, 10.069, 11.412], [1.261, 4.443, 6.385], [1.958, 4.078, 10.588], [0.442, 7.311, 6.326], [4.589, 9.394, 10.61], [1.574, 8.473, 6.592], [0.241, 3.421, 5.584], [9.214, 2.897, 5.9], [8.636, 5.285, 12.101], [8.537, 1.519, 5.241], [8.112, 7.9, 5.908], [5.745, 7.101, 8.666], [7.882, 7.853, 7.528], [10.353, 6.924, 7.777], [9.823, 3.878, 10.08], [0.417, 10.109, 11.282], [0.126, 7.527, 9.267], [9.492, 10.087, 10.478], [7.562, 6.398, 11.638], [0.442, 6.169, 10.088], [7.291, 6.694, 8.518], [4.309, 4.074, 6.814], [5.876, 9.856, 12.825], [7.475, 9.433, 12.72], [3.362, 9.729, 8.323], [4.557, 2.524, 7.126], [8.149, 4.062, 5.516], [8.451, 0.153, 7.39], [8.473, 1.536, 8.258], [9.525, 8.615, 9.747], [3.88, 10.473, 9.638], [7.405, 5.312, 7.669], [1.483, 8.4, 9.26], [3.285, 7.091, 7.89], [7.002, 2.208, 8.328], [9.685, 7.836, 5.473], [4.482, 9.257, 12.217], [8.894, 3.774, 11.421], [7.823, 6.574, 10.036], [3.449, 5.338, 12.582], [7.426, 3.173, 11.256], [0.542, 2.548, 13.351], [1.854, 0.198, 11.774], [9.253, 0.94, 9.586], [1.651, 3.722, 13.211], [4.376, 4.826, 8.248], [2.784, 3.932, 12.025], [6.033, 5.698, 11.898], [4.063, 2.956, 12.042], [0.715, 4.608, 9.638], [0.984, 4.418, 8.005], [2.662, 0.695, 10.439], [2.991, 9.818, 12.593], [9.368, 2.627, 7.498], [8.259, 10.073, 13.978], [7.318, 6.586, 5.343], [1.026, 5.926, 5.747], [5.529, 4.662, 5.888], [1.181, 2.832, 20.598], [3.807, 6.425, 22.936], [6.294, 1.178, 24.696], [3.807, 9.924, 22.938], [6.325, 2.68, 20.604], [6.336, 6.425, 22.739], [1.089, 6.421, 22.76], [5.37, 4.66, 21.016], [6.293, 4.676, 24.693], [3.495, 1.171, 24.756], [7.181, 2.475, 14.233], [8.734, 8.172, 24.759], [1.049, 4.671, 24.716], [6.294, 8.181, 24.689], [9.064, 2.918, 22.944], [6.677, 0.603, 18.409], [8.3, 1.214, 15.098], [3.026, 9.745, 20.874], [7.884, 3.214, 19.402], [2.498, 4.859, 20.818], [10.229, 1.439, 21.038], [6.336, 9.932, 22.735], [2.346, 6.422, 24.339], [7.276, 8.268, 19.904], [1.206, 6.459, 20.693], [9.279, 4.664, 19.148], [10.181, 1.169, 23.239], [9.018, 1.197, 19.356], [7.587, 9.923, 24.324], [2.268, 8.062, 20.381], [1.091, 9.923, 22.758], [5.25, 6.183, 18.937], [6.809, 0.434, 16.202], [2.346, 2.92, 24.339], [2.443, 3.213, 18.91], [10.178, 4.669, 23.242], [10.155, 7.912, 21.133], [7.587, 6.422, 24.326], [2.346, 9.922, 24.34], [9.063, 9.92, 22.942], [3.381, 5.861, 17.888], [9.461, 9.794, 18.996], [6.338, 2.921, 22.736], [0.429, 2.472, 16.88], [4.27, 3.922, 14.994], [4.929, 2.849, 19.103], [7.586, 2.919, 24.325], [3.494, 8.172, 24.755], [4.925, 4.674, 23.22], [3.883, 4.546, 19.445], [6.312, 6.642, 20.635], [1.091, 2.916, 22.757], [3.809, 2.923, 22.94], [9.198, 7.912, 19.438], [3.411, 1.378, 18.529], [2.278, 1.047, 20.332], [4.924, 8.176, 23.218], [4.926, 1.174, 23.219], [1.928, 1.271, 17.214], [1.05, 8.173, 24.716], [8.733, 4.669, 24.757], [6.587, 5.64, 14.771], [10.18, 8.172, 23.241], [7.57, 1.055, 20.733], [10.433, 2.774, 18.931], [4.9, 1.015, 17.1], [1.05, 1.174, 24.716], [8.736, 1.168, 24.758], [0.103, 6.407, 19.043], [9.064, 6.421, 22.947], [3.493, 4.673, 24.754], [4.986, 1.182, 21.182], [2.678, 6.887, 15.181], [6.877, 6.697, 15.171], [8.558, 5.985, 17.552], [6.034, 3.411, 12.743], [2.176, 3.912, 15.974], [10.423, 2.219, 14.838], [1.811, 8.663, 16.396], [8.09, 5.934, 20.173], [4.942, 8.253, 21.156], [9.369, 5.537, 16.606], [3.216, 3.934, 15.456], [7.118, 7.757, 15.552], [4.102, 10.077, 19.282], [4.636, 7.682, 17.341], [1.4, 1.28, 12.858], [10.398, 4.557, 20.983], [4.4, 6.692, 17.96], [9.554, 5.97, 15.503], [10.004, 4.42, 17.101], [9.238, 1.467, 17.037], [2.256, 7.772, 15.802], [6.122, 0.685, 17.244], [6.134, 9.998, 20.33]]}, "structure_after_r2SCAN": {"cell_angstrom": [10.5, 10.5, 30.0], "elements": "Si Si Si O O Si O Si O O O O O Si O Si O Si O O O Si O O Si O O O O O Si Si Si O Si Si O Si O O O O Si O Si O O O O O Si Si O O O Si Si O O O Si O O Si O O O O O O O O Hf O O O Hf O O O O O O O O O O O Hf Hf O O O O Hf O Hf Hf Hf Hf Hf O O O O Hf O Hf O Hf Hf O O O O Hf O O Hf O Hf Hf Hf O O Hf Hf O Hf Hf O O O O Hf O O O O O O O O O O C O Lu O O O O O C C O O O O O C O O O C C Lu", "tags": "10000010011110101010001000001111110011000001101000111111111011110110100012221221221222211111122111212121121212221121112221122111221221211122122111111111111111111111111", "positions_angstrom": [[4.391, 6.255, 11.857], [4.351, 6.326, 8.824], [2.448, 8.462, 7.975], [2.838, 4.144, 6.135], [7.627, 9.33, 5.277], [5.653, 1.527, 7.725], [5.015, 0.915, 9.074], [7.677, 0.293, 5.972], [6.146, 0.677, 6.405], [9.66, 2.713, 12.26], [7.508, 7.693, 12.462], [3.884, 6.389, 10.348], [4.427, 7.639, 12.639], [7.079, 5.138, 6.078], [8.108, 9.985, 11.364], [1.261, 4.443, 6.385], [1.877, 4.046, 10.56], [0.442, 7.311, 6.326], [4.538, 9.355, 10.601], [1.574, 8.473, 6.592], [0.241, 3.421, 5.584], [9.214, 2.897, 5.9], [8.518, 5.154, 12.079], [8.537, 1.519, 5.241], [8.112, 7.9, 5.908], [5.745, 7.101, 8.666], [7.882, 7.853, 7.528], [10.353, 6.924, 7.777], [9.742, 3.904, 9.984], [0.366, 10.078, 11.276], [0.125, 7.521, 9.266], [9.449, 10.061, 10.463], [7.498, 6.316, 11.616], [0.416, 6.165, 10.093], [7.291, 6.694, 8.518], [4.309, 4.074, 6.814], [5.816, 9.78, 12.788], [7.404, 9.337, 12.668], [3.362, 9.729, 8.323], [4.557, 2.524, 7.126], [8.149, 4.062, 5.516], [8.451, 0.153, 7.39], [8.473, 1.536, 8.258], [9.508, 8.603, 9.713], [3.86, 10.47, 9.644], [7.405, 5.312, 7.669], [1.486, 8.386, 9.262], [3.285, 7.091, 7.89], [7.002, 2.208, 8.328], [9.685, 7.836, 5.473], [4.411, 9.194, 12.206], [8.805, 3.697, 11.299], [7.813, 6.538, 10.034], [3.376, 5.254, 12.563], [7.351, 3.095, 11.05], [0.383, 2.465, 13.263], [1.805, 0.16, 11.771], [9.228, 0.932, 9.594], [1.468, 3.68, 13.145], [4.376, 4.826, 8.248], [2.651, 3.872, 12.005], [5.952, 5.636, 11.839], [3.89, 2.856, 12.0], [0.66, 4.61, 9.612], [0.984, 4.418, 8.005], [2.624, 0.664, 10.443], [2.93, 9.764, 12.581], [9.368, 2.627, 7.498], [8.176, 9.97, 13.929], [7.318, 6.586, 5.343], [1.026, 5.926, 5.747], [5.529, 4.662, 5.888], [0.543, 2.619, 20.284], [3.119, 6.21, 22.586], [5.606, 0.964, 24.346], [3.119, 9.71, 22.588], [5.647, 2.459, 20.264], [5.649, 6.21, 22.389], [0.402, 6.206, 22.41], [4.651, 4.443, 20.651], [5.606, 4.461, 24.343], [2.807, 0.956, 24.406], [7.03, 2.492, 14.014], [8.046, 7.958, 24.409], [0.361, 4.457, 24.366], [5.606, 7.966, 24.339], [8.376, 2.703, 22.594], [6.105, 0.433, 18.069], [8.048, 1.169, 14.943], [2.414, 9.554, 20.502], [7.192, 2.99, 19.06], [1.806, 4.584, 20.441], [9.599, 1.224, 20.703], [5.648, 9.717, 22.385], [1.658, 6.207, 23.989], [6.59, 8.003, 19.511], [0.531, 6.27, 20.354], [8.567, 4.475, 18.905], [9.494, 0.955, 22.889], [8.375, 1.017, 19.031], [6.899, 9.708, 23.974], [1.609, 7.877, 20.066], [0.403, 9.708, 22.408], [4.502, 5.99, 18.574], [6.364, 0.5, 15.861], [1.658, 2.706, 23.989], [1.729, 3.035, 18.364], [9.491, 4.455, 22.892], [9.457, 7.666, 20.756], [6.899, 6.208, 23.976], [1.658, 9.707, 23.99], [8.376, 9.706, 22.592], [2.578, 5.723, 17.6], [8.74, 9.592, 18.685], [5.651, 2.706, 22.386], [0.058, 2.441, 16.763], [3.55, 4.228, 15.29], [4.236, 2.641, 18.755], [6.899, 2.704, 23.975], [2.806, 7.957, 24.405], [4.237, 4.46, 22.87], [3.181, 4.334, 19.066], [5.598, 6.418, 20.281], [0.403, 2.701, 22.407], [3.122, 2.708, 22.59], [8.513, 7.688, 19.017], [2.848, 1.146, 18.133], [1.674, 0.886, 19.937], [4.236, 7.961, 22.868], [4.239, 0.96, 22.869], [1.396, 1.036, 16.808], [0.362, 7.959, 24.366], [8.045, 4.454, 24.407], [5.952, 5.724, 14.764], [9.492, 7.958, 22.891], [6.91, 0.858, 20.414], [9.778, 2.663, 18.694], [4.365, 0.816, 16.72], [0.363, 0.959, 24.366], [8.049, 0.954, 24.408], [-0.534, 6.16, 18.718], [8.376, 6.207, 22.597], [2.805, 4.459, 24.404], [4.307, 0.943, 20.816], [1.356, 6.991, 14.867], [6.195, 6.817, 15.091], [7.885, 5.985, 17.387], [5.914, 3.34, 12.502], [1.282, 4.13, 15.783], [10.131, 2.175, 14.697], [0.255, 8.262, 16.487], [7.359, 5.667, 19.946], [4.268, 8.077, 20.8], [8.675, 5.484, 16.421], [2.423, 4.205, 15.516], [6.417, 7.908, 15.4], [3.479, 9.848, 18.887], [3.883, 7.465, 16.948], [1.33, 1.223, 12.873], [9.718, 4.367, 20.69], [3.629, 6.511, 17.611], [8.91, 6.006, 15.364], [9.153, 4.285, 16.825], [8.831, 1.361, 16.837], [0.802, 7.619, 15.678], [5.607, 0.581, 16.876], [5.526, 9.776, 19.96]]}, "run_times": ["melt and quench of 2 cells with the learned potential PET-MAD, 64 runs (167 atoms): 2,391 to 5,762 s each on 4 vCPUs (AMD EPYC, Intel Xeon).", "r²SCAN relaxation, 122 runs (167 atoms): 195 to 1,183 s each on 16 vCPUs (AMD EPYC, Intel Xeon).", "HSE06 single point, 4 runs (167 atoms): 502 to 599 s each on 16 vCPUs (AMD EPYC).", "r²SCAN relaxation (167 atoms): 534 s on 16 vCPUs (AMD EPYC)."]}